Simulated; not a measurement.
{"formula": "Na2BeSiO4", "space_group": "P2_1/c", "property": "spin–orbit splittings at the band edges", "method": {"name": "r²SCAN with spin–orbit coupling", "program": "dft", "known_error": "In our tests on 11 semiconductors with no atom heavier than tellurium, r²SCAN's split-off energies were typically 5% under the measured ones (in Carrier and Wei, arXiv:cond-mat/0403409), while its gaps are usually too narrow, and its spin splittings have had only one test against measurement (Sakano et al., arXiv:1205.3005)."}, "notes": ["The bands, and so the gap, were made self-consistent with spin–orbit coupling, with no atom moved.", "The crystal has an inversion, which with time reversal keeps every level twofold, so no band's spins are split.", "Coordinates of k are in the reciprocal axes of the conventional cell.", "The remaining notes are on the crystal's structure and ground state.", "The gap in r²SCAN is typically 20 to 30% too narrow, by our tests."], "structure": {"cell": {"a": 7.023, "b": 4.938, "c": 9.896, "beta": 90.03}, "sites": [["Na", "4e", 0.0015, 0.2097, 0.1102], ["Na", "4e", 0.2642, 0.6837, 0.1397], ["Be", "4e", 0.499, 0.6582, 0.412], ["Si", "4e", 0.278, 0.156, 0.3419], ["O", "4e", 0.0605, 0.2354, 0.3756], ["O", "4e", 0.3143, 0.6635, 0.8787], ["O", "4e", 0.3174, 0.207, 0.1807], ["O", "4e", 0.4385, 0.168, 0.9254]], "relaxed_in": "r²SCAN", "starting_structure": "a calculated one from the Materials Project"}, "values": {"r²SCAN_gap_without_the_coupling_eV": 5.46, "r²SCAN_gap_with_the_coupling_eV": 5.46, "valence_top_at": "near k = (0, 0.46, 0)", "conduction_bottom_at": "Γ", "valence_spin_splitting_meV": 0, "valence_spin_splitting_coefficient_α_eV_Å": 0, "conduction_spin_splitting_meV": 0, "conduction_spin_splitting_coefficient_α_eV_Å": 0}, "ground_state": {"method": "r²SCAN", "program": "dft", "energy_above_hull_meV_per_atom": 0, "magnetic_order": "none"}, "notes_on_the_results": {"notes": ["Without the coupling, neither edge is a threefold level that lies clear of the other bands, so no split-off energy is given."]}, "run_times": {"this_property": ["r²SCAN+SOC single point with band energies (32 atoms, 32 k-points, with a search for the band edges over many further k-points): 25 s on 16 vCPUs (AMD EPYC)."]}}